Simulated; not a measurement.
{"formula": "Mg3GaSn2", "space_group": "Cmmm", "property": "plasma frequency and Fermi velocity", "method": {"name": "r²SCAN", "program": "The DFT code and BoltzTraP2 26.3.1", "known_error": "In our tests on 28 metals, its plasma frequencies missed the measured ones by 13% in the median and were mostly too high, most of all in the magnets Fe and FeSn, at 1.7 and 2.6 times the measured."}, "notes": ["BoltzTraP2 interpolated the bands from 3117 irreducible k-points. The sums over the Fermi surface are at 300 K, without spin–orbit coupling. The plasma frequency is Drude's, unscreened. All electrons are taken to have one mean free path λ, which isn't calculated. Correlations that make electrons heavier are left out.", "The remaining notes are on the crystal's structure and ground state.", "r²SCAN puts grey tin, the reference for Sn, about 0.1 eV per atom too far below white tin, the metal (against the real difference in Mehl et al., arXiv:2010.07168). So a metal's formation energy can be about 0.1 eV too high for each Sn atom, as our fit to measured intermetallics also finds, with a wide scatter. That changes its energy above the hull only where elemental Sn is a competing phase."], "structure": {"cell": {"a": 4.269, "b": 14.299, "c": 4.298}, "sites": [["Mg", "2a", 0, 0, 0], ["Mg", "4j", 0, 0.1645, 0.5], ["Ga", "2c", 0.5, 0, 0.5], ["Sn", "4i", 0, 0.3422, 0]], "relaxed_in": "r²SCAN", "starting_structure": "a calculated one from the Alexandria database"}, "values": {"plasma_frequency_eV": 7.12, "rms_fermi_velocity_1e5_m_per_s": 11.0, "resistivity_times_mean_free_path_1e-16_ohm_m2": 11.1, "lowest_plasma_frequency_eV": 6.69, "highest_plasma_frequency_eV": 7.63, "resistivity_times_mean_free_path_along_best_axis_1e-16_ohm_m2": 9.55, "resistivity_times_mean_free_path_along_worst_axis_1e-16_ohm_m2": 12.3}, "ground_state": {"method": "r²SCAN", "program": "dft", "energy_above_hull_meV_per_atom": 119, "magnetic_order": "none"}, "notes_on_the_results": {"notes": ["The plasma frequency is 7.63 eV along b, 7.00 along a and 6.69 along c, with a root mean square of 7.12. On their own k-mesh, these sums have 0.35 states per eV and atom at the Fermi level.", "The resistivity times λ is 9.55 × 10⁻¹⁶ Ω m² along b, 12.0 along a and 12.3 along c, with a harmonic mean of 11.1.", "The remaining notes are on the crystal's structure and ground state.", "The crystal's relaxation began in space group C2/m with 6 atoms in the primitive cell, and ended within 0.03 Å of the higher symmetry of space group Cmmm."]}, "run_times": {"this_property": ["r²SCAN single point with band energies (6 atoms, 324 k-points, bands at 164 k-points): 14 s on 4 vCPUs (AMD EPYC).", "r²SCAN single point with band energies, 6 runs (6 atoms, 324 k-points): from 6 s (bands at 320 k-points) to 22 s (bands at 3,117 k-points) on 16 vCPUs (AMD EPYC), summing to 65 s.", "BoltzTraP2, band interpolation and Boltzmann transport, 4 runs (6 atoms): from 9 s (6 bands, 408 irreducible k-points) to 63 s (6 bands, 3,117 irreducible k-points) on 4 vCPUs (AMD EPYC), summing to 99 s.", "Together these used 25 vCPU-minutes."]}}